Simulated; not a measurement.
{"formula": "Ba4Pd2Pt", "space_group": "I-42d", "property": "electric field gradients and quadrupole couplings", "method": {"name": "r²SCAN", "program": "our DFT code", "known_error": "These runs use's own PAW data, which differ from the ground state's."}, "notes": ["The gradients are for atoms at rest. Vzz is the tensor's principal value of largest size. A coupling is the size of eQVzz/h, for the isotope's tabulated quadrupole moment Q (Stone, IAEA, INDC(NDS)-0833, 2021).", "Spin–orbit coupling is left out, which can move the gradients at and beside Pt. In our tests it moved some heavy elements' by next to nothing, and Bi's in Bi₂Se₃ by over half.", "We haven't compared a gradient at Pt with measurement, so the known error doesn't cover it."], "caution": "Some of these results are doubtful; see the notes after them.", "values": {"sites": {"Ba": {"Vzz_1e21_V_per_m2": -3.54, "asymmetry": 0.06, "isotope": "137Ba", "quadrupole_coupling_size_MHz": 20.2, "highest_NQR_line_MHz": 10.1}, "Pd": {"Vzz_1e21_V_per_m2": -4.41, "asymmetry": 0.05, "isotope": "105Pd", "quadrupole_coupling_size_MHz": 70.3, "highest_NQR_line_MHz": 21.1}, "Pt": {"Vzz_1e21_V_per_m2": -11.3, "asymmetry": 0.0, "Vzz_axis": "along c"}}}, "structure": {"cell": {"a": 9.763, "c": 9.756}, "sites": [["Ba", "16e", 0.0608, 0.1889, 0.3105], ["Pd", "8d", 0.3769, 0.25, 0.125], ["Pt", "4a", 0, 0, 0]], "relaxed_in": "r²SCAN", "starting_structure": "a calculated one from the Alexandria database"}, "ground_state": {"method": "r²SCAN", "program": "our DFT code", "energy_above_hull_meV_per_atom": 36, "magnetic_order": "none"}, "notes_on_the_results": {"notes": ["By Löwdin's projections in our DFT code, Pt's d orbitals hold 9.23 electrons, and dxy + dx²−y² − (dxz + dyz)/2 − dz² is −0.05, with z along the axis of Vzz. These counts move charge from anions to cations, so they compare only between sites with like neighbours, and to about 0.03 electron. A positive imbalance makes Vzz more positive, but uneven p orbitals, which aren't counted, often outweigh it.", "The gradient at Pd and Pt is what is left of large parts that cancel. In our repeats of gradients over 0.3 × 10²¹ V/m² that passed our other checks, our DFT code's and VASP's sizes differed by over a quarter at 3 of 36 sites of Pd.", "At Ba and Pd, a coarser mesh of k-points may change the gradient by up to a quarter, or by 0.04 × 10²¹ V/m² where it is small."]}, "run_times": {"this_property": ["Our DFT code, r²SCAN single point with electric field gradients (14 atoms, 8×8×8 k-mesh): 83 s on 4 vCPUs (Intel Xeon).", "Our DFT code, r²SCAN single point with electric field gradients on a coarser k-mesh as a check (14 atoms, 192 k-points): 95 s on 4 vCPUs (Intel Xeon).", "Our DFT code, r²SCAN single point (14 atoms, 192 k-points): 57 s on 4 vCPUs (AMD EPYC).", "Together these used 16 vCPU-minutes."]}}